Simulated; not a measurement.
{"formula": "Bi2TeO6", "space_group": "Cmce", "property": "surface energy and band edges", "of": {"face": "(0 0 1)", "termination": "half a plane of Bi2Te, with O at 0.37 Å beneath it as cut"}, "method": {"name": "r²SCAN on a slab, with HSE06 for the band edges that are marked so", "program": "dft", "known_error": "In our tests on ten faces, ionisation energies were on average 0.4 eV off in HSE06 and 0.8 in r²SCAN, and up to 1.1 and 1.7 too low (MgO), and seven faces' affinities 0.3 and 0.4 eV off on average, and up to 0.9 and 1.2; the surface energy is untested."}, "notes": ["The band edges are the crystal's own, and leave out the face's states in the gap.", "The cut leaves half of one plane on each side, and a face that ends in a whole plane can have very different values.", "The slab is bare and stoichiometric. A learned potential (PET-OMat) chose its cut and starting positions, from which r²SCAN relaxed it, with its middle held. A reconstruction may have been missed.", "The values leave out spin–orbit coupling.", "The remaining notes are on the crystal's structure and ground state.", "A real form can lie above another if it is made at high pressure or temperature. DFT can also misrank two forms, as r²SCAN puts rutile above anatase, and hcp Co above bcc."], "caution": "Some of these results are doubtful; see the notes after them.", "values": {"surface_energy_J_per_m2": 1.06, "ionisation_energy_eV": 5.48, "electron_affinity_eV": 3.44, "ionisation_energy_hse06_eV": 5.99, "electron_affinity_hse06_eV": 3.15, "gap_at_face_eV": 1.45, "filled_surface_states_above_valence_top_eV": 0.59, "tensile_surface_stress_averaged_over_directions_N_per_m": -1.0, "outer_atoms_move_out_from_slab_middle_A": {"Bi": {"least": -0.4, "greatest": -0.29}, "Te": -0.34}}, "structure": {"cell": {"a": 5.387, "b": 16.665, "c": 5.386}, "sites": [["Bi", "8f", 0, 0.1729, 0.4869], ["Te", "4a", 0, 0, 0], ["O", "8e", 0.25, 0.2483, 0.25], ["O", "8e", 0.25, 0.4721, 0.25], ["O", "8f", 0, 0.1094, 0.0778]], "relaxed_in": "r²SCAN", "starting_structure": "a calculated one from the Materials Project", "slab": {"atoms": 108, "thickness_A": 16.2, "surface_cell": {"a": 8.76, "b": 10.77, "gamma": 72.1}}}, "ground_state": {"method": "r²SCAN", "program": "dft", "energy_above_hull_meV_per_atom": 8, "magnetic_order": "none"}, "notes_on_the_results": {"notes": ["Relaxing forms new O–O bonds of 1.44 Å.", "It moves O atoms by up to 1.1 Å, so the values are of a face that has rearranged, and may no longer end as it was cut.", "The cut breaks 8.9 Bi–O (2.36 Å) and 6.7 Te–O (1.87 to 1.96 Å) bonds per nm², for the two new faces together.", "Another cut of this face gives 1.11 J/m².", "The remaining notes are on the crystal's structure and ground state.", "The crystal lies 8 meV per atom above another structure of this formula, one from our own calculations in space group P2_1/c.", "Without spin–orbit coupling, a wide gap in r²SCAN of an oxide of Bi is typically within about 10% of the measured edge of absorption."]}, "run_times": {"this_property": ["The learned potential PET-OMat, first guess at the structure, which DFT may not use (18 atoms): 10 s on 4 vCPUs (Intel Xeon).", "The learned potential PET-OMat, screening and relaxations of candidate slabs, 3 runs (at most 128 atoms): from 2.1 min (1 face) to 10 min (15 faces) on 16 vCPUs (Intel Xeon), summing to 15 min.", "r²SCAN relaxation in a fixed cell, 10 runs (cell with vacuum): from 88 s (36 atoms, 6 k-points, 8 steps) to 16 min (108 atoms, 4 k-points, 13 steps) on 16 vCPUs, summing to 73 min.", "r²SCAN single point, 14 runs: from 8 s (36 atoms, 30 k-points) to 3.3 min (108 atoms, 6 k-points, cell with vacuum) on 16 vCPUs, summing to 12 min.", "r²SCAN single point, 6 runs: from 7 s (18 atoms, 60 k-points) to 41 s (36 atoms, 6 k-points, cell with vacuum) on 4 vCPUs (AMD EPYC), summing to 2.2 min.", "r²SCAN single point with band energies, 5 runs (cell with vacuum): from 3.0 min (54 atoms, 12 k-points, bands at 22 k-points) to 13 min (108 atoms, 6 k-points, bands at 17 k-points) on 16 vCPUs (AMD EPYC), summing to 32 min.", "r²SCAN single point with band energies (18 atoms, 36 k-points, bands at 1 k-point): 5 s on 4 vCPUs (AMD EPYC).", "HSE06 single point with band energies (18 atoms, 36 k-points, bands at 1 k-point): 48 s on 16 vCPUs (AMD EPYC).", "HSE06 single point, 2 runs (72 atoms, 4 k-points, cell with vacuum): 17 to 20 min each on 32 vCPUs (AMD EPYC).", "HSE06 single point, 3 runs (cell with vacuum): from 3.8 min (36 atoms, 6 k-points) to 58 min (72 atoms, 4 k-points) on 16 vCPUs (AMD EPYC), summing to 68 min.", "Together these used 73 vCPU-hours.", "These runs were for 5 cuts of its faces together."]}}